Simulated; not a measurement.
{"material": "amorphous Ta₅₇Ti₃₀Al₈La₅ oxide", "family": "amorphous high-κ oxides", "design": {"base": "Ta", "second": "Ti", "second_percent": 30, "third": "Al", "third_percent": 8, "fourth": "La", "fourth_percent": 5, "nitrogen": 0}, "nominal_atomic_percent": {"Al": 2.48, "La": 1.55, "O": 68.94, "Ta": 17.7, "Ti": 9.32}, "method": "One cell of this glass, which learned potentials quenched from the melt and DFT then relaxed. One cell's values scatter about the glass's. Springs kept the hot anions from pairing. So fast a quench leaves more disorder than a real glass has, and the composition may really crystallise or unmix. VASP then calculated the cells in r²SCAN+rVV10 at one k-point, without spin. A cell counts as relaxed if no force is over 0.15 eV/Å. A learned potential proposes how the ions follow a strain or a field, and directions in which it slides are pinned. That can leave one cell's modulus a fifth too high. The moduli are Voigt's averages, an upper bound. Neighbours are counted within 1.32 times the cation's usual distance to its three nearest anions, and their means are over the cations. The mean bond length averages each kind of bond's median. The formation energy is from the elements' crystals and molecules, whose runs had their own cutoff and k-meshes, with no correction. The electrons' responses are plain r²SCAN's. The spectrum is of independent electrons on a finer mesh, with the empty bands raised by HSE06's shift. Tauc's line is fitted where α is 30,000 to 200,000 per cm, and no gap is given where it ends well below the cells' lowest transitions. The index is at 633 nm, from ε∞ in a finite field, with that spectrum's dispersion.", "check_against_measurements": {"summary": "Against measurements on dense films and bulk glasses of oxides and oxynitrides, this method's mean error, and its root-mean-square error in a change, were: density 1% low and 5% (45 cases); Young's modulus 18% low and 21% (29 cases); index 1% high and 3% (34 cases); dielectric constant κ 3% low and 37% (76 cases); Tauc gap 13% low and 23% (31 cases, and 1 with no value). Over amorphous materials of all sorts, they were 1% high and 2% for 50 bond lengths, and 1% high and 13% for 53 coordination numbers. No formation energy or thermal conductivity was compared.", "properties": {"density": {"bar": "met", "least_change_taken_as_resolved": "12%"}, "Young's modulus": {"bar": "missed, with an error in a change of 21% (23% among films), against a bar of 11% and 64% for predicting no change", "least_change_taken_as_resolved": "26%"}, "refractive index": {"bar": "missed, with an error in a change of 4.1% among films, against a bar of 3.5% and 19% for predicting no change", "least_change_taken_as_resolved": "7%"}, "dielectric constant κ": {"bar": "missed, with an error in a change of 37% (45% among films), against a bar of 15% and 90% for predicting no change", "least_change_taken_as_resolved": "57%"}, "Tauc gap": {"bar": "missed, with an error in a change of 23%, against a bar of 9% and 39% for predicting no change", "least_change_taken_as_resolved": "26%"}, "mean bond length": {"bar": "missed, with an error in a change of 2.7% among films, against a bar of 2% and 22% for predicting no change", "least_change_taken_as_resolved": "4%"}, "mean coordination number": {"bar": "missed, with an error in a change of 13% (15% among films), against a bar of 10% and 69% for predicting no change", "least_change_taken_as_resolved": "17%"}}}, "atoms_in_the_cell": {"Al": 2, "La": 2, "O": 69, "Ta": 18, "Ti": 9}, "density_g_per_cm3": 6.475, "youngs_modulus_gpa": 99.962, "mean_coordination": 5.548, "mean_bond_length_angstrom": 1.977, "formation_energy_ev_per_atom": -3.161, "static_dielectric_constant": 19.869, "refractive_index": 2.153, "tauc_gap_ev": 4.357, "bulk_modulus_gpa": 81.342, "shear_modulus_gpa": 38.59, "electronic_dielectric_constant": 4.431, "hse06_gap_between_levels_at_gamma_ev": 4.426, "failures": [], "structure_from_the_learned_potential": {"cubic_cell_side_angstrom": 10.966, "positions_angstrom": {"Al": [[7.021, 7.294, 9.748], [0.085, 8.76, 2.383]], "La": [[1.933, 4.131, 6.292], [6.718, 6.293, 2.198]], "O": [[2.779, 2.994, 4.409], [5.053, 10.612, 0.46], [0.609, 3.401, 1.267], [0.033, 10.647, 10.791], [6.512, 9.906, 8.9], [1.126, 6.487, 5.995], [2.601, 9.192, 4.859], [9.332, 10.132, 8.602], [8.675, 3.061, 6.539], [10.501, 8.16, 0.832], [5.728, 5.009, 3.701], [5.644, 2.18, 4.879], [1.854, 8.011, 2.339], [7.269, 8.33, 2.689], [9.687, 9.804, 2.896], [7.15, 0.57, 1.606], [4.047, 9.576, 8.299], [7.418, 9.073, 6.534], [0.552, 2.175, 6.431], [1.012, 5.028, 3.206], [3.268, 6.087, 7.253], [4.267, 8.892, 2.264], [3.87, 0.284, 3.008], [1.005, 2.073, 10.288], [6.021, 7.273, 8.299], [5.098, 10.372, 6.05], [2.957, 2.526, 7.913], [5.194, 2.557, 2.342], [9.737, 1.651, 8.503], [4.469, 4.402, 5.857], [6.064, 8.34, 10.879], [7.58, 0.722, 6.892], [3.406, 7.554, 9.86], [7.273, 10.711, 4.113], [1.989, 8.375, 7.316], [0.497, 8.468, 9.179], [10.255, 8.52, 6.632], [4.838, 4.889, 8.662], [9.839, 5.942, 7.374], [2.765, 9.722, 10.817], [3.076, 6.5, 4.166], [4.789, 7.613, 6.159], [9.819, 0.336, 5.636], [1.528, 0.084, 8.386], [0.399, 2.148, 3.685], [8.689, 7.736, 9.563], [5.912, 2.489, 8.089], [1.163, 10.413, 2.326], [6.992, 5.276, 6.743], [2.904, 4.243, 10.004], [4.463, 2.059, 10.539], [10.292, 4.24, 5.031], [7.769, 3.41, 1.019], [2.441, 1.766, 1.543], [3.334, 4.351, 2.453], [10.196, 4.942, 10.427], [1.606, 5.731, 0.637], [8.585, 2.275, 3.797], [9.103, 5.462, 1.937], [8.329, 9.742, 0.379], [10.614, 7.411, 3.504], [1.29, 6.04, 8.838], [7.48, 1.23, 9.904], [8.526, 5.936, 4.596], [0.671, 3.705, 8.515], [4.182, 6.691, 1.235], [9.827, 1.424, 1.387], [7.159, 5.9, 10.803], [8.086, 3.873, 9.185]], "Ta": [[7.774, 2.277, 8.286], [2.269, 9.453, 8.947], [2.851, 7.469, 5.739], [10.117, 5.685, 3.455], [6.832, 10.613, 10.611], [9.928, 8.969, 10.262], [2.577, 6.151, 2.166], [4.269, 1.352, 1.326], [9.09, 9.934, 6.822], [4.244, 8.549, 0.402], [8.758, 4.999, 6.232], [6.374, 0.579, 5.441], [5.654, 8.971, 7.387], [0.575, 1.812, 8.354], [10.076, 2.136, 5.034], [0.947, 4.18, 10.48], [4.62, 3.594, 4.004], [2.787, 9.747, 3.089]], "Ti": [[4.268, 3.02, 8.956], [5.208, 5.641, 7.022], [8.473, 4.642, 10.839], [0.325, 7.191, 7.541], [8.006, 9.89, 2.533], [0.539, 0.962, 0.89], [1.668, 3.232, 2.781], [3.059, 5.915, 9.142], [8.255, 1.99, 1.998]]}}, "structure_relaxed_by_dft": {"cubic_cell_side_angstrom": 10.953, "positions_angstrom": {"Al": [[6.991, 7.332, 9.706], [0.107, 8.823, 2.381]], "La": [[1.927, 4.06, 6.275], [6.89, 6.202, 2.12]], "O": [[2.79, 2.986, 4.369], [5.06, 10.59, 0.501], [0.646, 3.438, 1.251], [0.042, 10.641, 10.775], [6.481, 9.897, 8.857], [1.069, 6.408, 6.025], [2.576, 9.153, 4.877], [9.332, 10.118, 8.532], [8.616, 2.914, 6.416], [10.453, 8.173, 0.861], [5.759, 5.035, 3.628], [5.613, 2.199, 4.832], [1.926, 8.056, 2.231], [7.323, 8.305, 2.577], [9.662, 9.862, 2.854], [7.159, 0.66, 1.544], [4.024, 9.56, 8.265], [7.389, 9.015, 6.497], [0.529, 2.084, 6.428], [1.035, 5.034, 3.299], [3.239, 6.06, 7.273], [4.318, 8.878, 2.318], [3.897, 0.294, 3.015], [0.984, 2.11, 10.271], [5.986, 7.255, 8.269], [5.043, 10.33, 5.989], [2.907, 2.49, 7.917], [5.197, 2.587, 2.297], [9.678, 1.652, 8.514], [4.44, 4.432, 5.8], [6.059, 8.342, 10.862], [7.522, 0.643, 6.818], [3.408, 7.537, 9.86], [7.183, 10.671, 4.028], [1.968, 8.319, 7.339], [0.492, 8.425, 9.203], [10.249, 8.417, 6.646], [4.828, 4.827, 8.636], [9.855, 5.896, 7.673], [2.785, 9.715, 10.828], [3.03, 6.501, 4.151], [4.748, 7.571, 6.133], [9.775, 0.288, 5.584], [1.503, 0.045, 8.401], [0.37, 2.2, 3.68], [8.655, 7.776, 9.546], [5.856, 2.42, 8.019], [1.179, 10.421, 2.349], [6.937, 5.227, 6.655], [2.893, 4.205, 10.013], [4.464, 2.004, 10.497], [10.309, 4.213, 5.235], [7.822, 3.523, 0.892], [2.425, 1.75, 1.531], [3.332, 4.366, 2.431], [10.082, 4.905, 10.476], [1.569, 5.739, 0.647], [8.571, 2.252, 3.726], [9.164, 5.522, 2.445], [8.313, 9.8, 0.339], [10.811, 7.592, 3.644], [1.305, 5.977, 8.939], [7.429, 1.284, 9.853], [8.788, 6.169, 5.106], [0.617, 3.688, 8.487], [4.178, 6.668, 1.236], [9.835, 1.485, 1.334], [7.154, 5.866, 10.655], [8.11, 3.943, 8.7]], "Ta": [[7.713, 2.134, 8.135], [2.268, 9.412, 8.97], [2.796, 7.425, 5.754], [10.248, 5.865, 3.846], [6.789, 10.633, 10.566], [9.906, 8.99, 10.267], [2.562, 6.15, 2.168], [4.258, 1.342, 1.34], [9.087, 9.841, 6.758], [4.245, 8.512, 0.454], [8.794, 4.914, 6.511], [6.299, 0.562, 5.351], [5.614, 8.952, 7.334], [0.547, 1.773, 8.345], [10.01, 2.113, 5.03], [0.922, 4.215, 10.433], [4.617, 3.638, 3.963], [2.804, 9.721, 3.113]], "Ti": [[4.243, 2.974, 8.943], [5.206, 5.633, 6.99], [8.357, 4.529, 10.431], [0.312, 7.141, 7.631], [7.986, 9.905, 2.461], [0.566, 0.996, 0.877], [1.625, 3.261, 2.789], [3.102, 5.874, 9.157], [8.266, 2.074, 1.918]]}}, "run_times": ["melt and quench on the learned potential PET-MAD-S 1.6 (with VASP's single points, to correct its pressure), 6 runs (99 to 103 atoms): 7,035 to 10,640 s each on 4 vCPUs (AMD EPYC).", "r²SCAN+rVV10 relaxation in VASP, 6 runs (99 to 103 atoms): 1,015 to 5,071 s each on 16 vCPUs (AMD EPYC, Intel Xeon).", "r²SCAN response to a field in VASP, 4 runs (100 to 103 atoms): 2,098 to 3,649 s each on 16 vCPUs (AMD EPYC).", "r²SCAN+rVV10 force constants in VASP, 4 runs (100 to 103 atoms): 705 to 1,748 s each on 16 vCPUs (AMD EPYC, Intel Xeon).", "r²SCAN+rVV10 elastic constants in VASP, 6 runs (99 to 103 atoms): 1,231 to 2,433 s each on 16 vCPUs (AMD EPYC, Intel Xeon).", "HSE06 levels in VASP, 4 runs (100 to 103 atoms): 398 to 670 s each on 16 vCPUs (AMD EPYC, Intel Xeon).", "r²SCAN optical spectrum in VASP, 4 runs (100 to 103 atoms): 752 to 990 s each on 16 vCPUs (AMD EPYC, Intel Xeon).", "r²SCAN response to a field in VASP (again, by damped steps, as the Born charges had missed their sum rule) (103 atoms): 3,934 s on 16 vCPUs (AMD EPYC)."]}